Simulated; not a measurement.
{"formula": "Ca3CdF8", "space_group": "Pm-3m", "property": "band gap", "method": {"name": "HSE06, without phonons or spin–orbit coupling, but for the values that name the coupling", "program": "dft"}, "structure": {"cell": {"a": 5.427}, "sites": [["Ca", "3c", 0, 0.5, 0.5], ["Cd", "1a", 0, 0, 0], ["F", "8g", 0.2496, 0.2496, 0.2496]], "relaxed_in": "r²SCAN", "starting_structure": "a calculated one from the Alexandria database"}, "values": {"band_gap_eV": 7.32, "gap_type": "indirect", "valence_top_at": "X", "conduction_bottom_at": "Γ", "least_direct_gap_eV": 7.52, "least_direct_gap_at": "Γ", "band_gap_with_spin_orbit_eV": 7.32}, "ground_state": {"method": "r²SCAN", "program": "dft", "energy_above_hull_meV_per_atom": 2, "band_gap_eV": 5.89, "magnetic_order": "none"}, "notes_on_the_results": {"notes": ["Spin–orbit coupling doesn't change the gap in r²SCAN on this structure, and so is taken not to change HSE06's."], "on_the_method": {"known_error": "In our tests on 19 halides to which it gave over 6 eV, HSE06 was 2 eV narrower than the measured gap on average."}}, "run_times": {"this_property": ["HSE06 single point (12 atoms, 32 k-points): 6 s on 16 vCPUs (Intel Xeon).", "r²SCAN+SOC single point with band energies (12 atoms, 54 k-points, with a search for the band edges over many further k-points): 7 s on 16 vCPUs (Intel Xeon).", "Together these used 3.5 vCPU-minutes.", "Of these, the runs added for a study of the band edges with spin–orbit coupling (methods run: r²SCAN+SOC) used 1.9 vCPU-minutes.", "A calculation may also rest on runs that weren't added for it."]}}